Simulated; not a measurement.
{"formula": "La2Zn3Sn", "space_group": "Fmmm", "property": "plasma frequency and Fermi velocity", "method": {"name": "r²SCAN", "program": "The DFT code and BoltzTraP2 26.3.1", "known_error": "In our tests on 28 metals, its plasma frequencies missed the measured ones by 13% in the median and were mostly too high, most of all in the magnets Fe and FeSn, at 1.7 and 2.6 times the measured."}, "notes": ["BoltzTraP2 interpolated the bands from 6503 irreducible k-points. The sums over the Fermi surface are at 300 K, without spin–orbit coupling. The plasma frequency is Drude's, unscreened. All electrons are taken to have one mean free path λ, which isn't calculated. Correlations that make electrons heavier are left out.", "These are the figures of the magnetic order that is given, and can change much with that order."], "caution": "The crystal's structure or ground state is in some doubt; see the notes after the results.", "structure": {"cell": {"a": 8.091, "b": 9.212, "c": 15.891}, "sites": [["La", "8f", 0.25, 0.25, 0.25], ["La", "8g", 0.2422, 0, 0], ["Zn", "8i", 0, 0, 0.1619], ["Zn", "16m", 0, 0.2442, 0.08], ["Sn", "8i", 0, 0, 0.3344]], "relaxed_in": "r²SCAN", "starting_structure": "a calculated one from the Alexandria database"}, "values": {"plasma_frequency_eV": 2.43, "rms_fermi_velocity_1e5_m_per_s": 3.17, "resistivity_times_mean_free_path_1e-16_ohm_m2": 29.1, "lowest_plasma_frequency_eV": 2.06, "highest_plasma_frequency_eV": 2.62, "resistivity_times_mean_free_path_along_best_axis_1e-16_ohm_m2": 24.0, "resistivity_times_mean_free_path_along_worst_axis_1e-16_ohm_m2": 39.4, "spin_polarisation_of_current_percent": 32}, "ground_state": {"method": "r²SCAN", "program": "dft", "energy_above_hull_meV_per_atom": 30, "magnetic_order": "ferromagnetic"}, "notes_on_the_results": {"notes": ["The plasma frequency is 2.62 eV along b, 2.57 along a and 2.06 along c, with a root mean square of 2.43.", "The resistivity times λ is 24.0 × 10⁻¹⁶ Ω m² along a, 27.7 along b and 39.4 along c, with a harmonic mean of 29.1.", "The mean plasma frequency is 1.98 eV for the majority spin and 1.41 eV for the minority spin, which add in squares. In these sums the two spins have 0.35 and 0.21 states per eV and atom, with root-mean-square velocities of 3.26 and 3.02 × 10⁵ m/s. With one relaxation time, the current's spin polarisation is 32%, in favour of the majority spin.", "The remaining notes are on the crystal's structure and ground state.", "DFT often gives a metal weak moments that the real one lacks, so this one's may not be real."]}, "run_times": {"this_property": ["r²SCAN single point with band energies, 19 runs (12 atoms, 288 k-points, spin-polarised): from 31 s (bands at 54 k-points) to 2.1 min (bands at 823 k-points) on 16 vCPUs, summing to 26 min.", "BoltzTraP2, band interpolation and Boltzmann transport, 5 runs (12 atoms, 14 bands): from 4 s (54 irreducible k-points) to 49 s (2,293 irreducible k-points) on 4 vCPUs (AMD EPYC), summing to 72 s.", "BoltzTraP2, band interpolation and Boltzmann transport (12 atoms, 14 bands, 6,503 irreducible k-points): 5.8 min on 32 vCPUs (AMD EPYC).", "Together these used 10 vCPU-hours."]}}